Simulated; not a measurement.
{"capacitor": "A film of tetragonal (P4mm) PbTiO₃ (001), 9 cation planes thick, ending in PbO, at the polar bulk's lattice, between RuO₂-ended SrRuO₃(001) electrodes", "model": "It's a periodic stack at 0 K, which starts as one domain with abrupt, coherent interfaces, though the search may move their outermost anions. One slab of the electrode joins the film's top to the next image's bottom, which shorts the capacitor. The cell's area is 15.0 Å², each plane has 1 of the film's cations, and the electrodes are strained onto it. All but three planes at each face of the film move sideways as one, so in its middle the octahedra can't tilt, nor the film polarise in its plane. Each electrode is centred on the fourfold axis of a simple perovskite's cell, and the stack is held to whatever symmetry it has.", "method": "Plane-wave PAW DFT in VASP 6.6.1 at 520 eV, with 6 irreducible k-points, Gaussian smearing of 0.15 eV and no spin. For each face the learned potential PET-MAD proposed structures, from the registries that keep a simple perovskite's fourfold axis, at one orientation of the electrode. The whole stack's atoms and its third cell vector were then relaxed in r²SCAN+rVV10, with PET-MAD proposing the steps. Every other method is a single point on that structure. A barrier is the distance from the Fermi level to the film's band edge, extrapolated to its outermost cations along the straight line of the electrostatic potential at its middle's atoms, whose slope is the field. In a polar (001) fluorite that line is fitted with a tail from each face, which falls to 31% a plane, so its field is the one that the middle would have without the faces' distortions. r²SCAN+rVV10's edges are those of a crystal that repeats the film's middle, on a Γ-centred mesh and without spin–orbit coupling. Each other method's edges are those, moved by its difference from r²SCAN+rVV10 in the bulk. r²SCAN+rVV10, PBEsol, LDA and RPBE, whose gaps are too small, are each self-consistent in the whole stack, as is TASK, whose gap is wider. The values with HSE06's edges keep r²SCAN+rVV10's potential and Fermi level in the stack. HSE06's shift of the bulk's edges is calculated with the PAW file Pb_d, and everything else with Pb_d_GW. The polarisation is the Berry phase of the crystal that repeats the middle, and the displacement field adds the electrons' response to the film's field, by PBEsol's optical permittivity. A layer's offset is null where it lacks a fifth or more of the bulk's anions. A contact is a pair within 1.2 times the sum of its covalent radii, and isn't a bond where anions lie between two metals.", "known_errors": "These ideal interfaces miss our marks against measured ones, which are rough, oxidised and full of defects. Our 52 barriers with HSE06's edges are a mean of 0.6 eV (28%) off, counting three that we couldn't calculate as wholly wrong, and their changes between electrodes 0.47 eV (94%), with 71% of signs right. In GaN the Fermi level always came out too near the valence band, by up to 1.2 eV. In our own tests, HSE06 in the whole stack differed from its edges alone by a mean of 0.15 eV, and by up to 0.7 (25%). An electrode twice as thick moved two stacks' barriers by up to 0.07 eV (3%), and Quantum ESPRESSO matched VASP's PBEsol barriers to a mean of 0.01 eV (under 1%). The barriers' changes on switching also miss our mark. Eight are a mean of 0.7 eV (130%) from measured ones, which is worse than guessing no change. SrRuO₃'s screening length on BaTiO₃ is 2.1 and 3.4 times two measured ones. An electrode twice as thick moved two stacks' changes by 0.05 eV (14 and 10%). Faces of nearly the same energy can have very different barriers, and the search can miss a lower one. Between HfO₂, Hf₀.₅Zr₀.₅O₂ and ZrO₂ on one electrode, beyond the usual shift between those films, 30% of the barriers differed by over 0.25 eV (14% of their mean), and the worst by 2.5 eV, which can reverse the change on switching. So such a difference may come from the face that was found, and not from the film or electrode.", "numerical_checks": "The relaxation took 12 DFT points, and left a largest force of 0.019 eV/Å. A single point with spin ended with moments of up to 1.47 µB, on Ru, and an energy 0.880 eV a cell lower. A finer k-mesh moves PBEsol's barriers by up to 0.032 eV (1.9% of its gap), and the voltage across the film from -0.552 to -0.554 V (by 0%). Spin moves r²SCAN+rVV10's barriers by up to 0.047 eV (2.3% of its gap), and the voltage across the film from -0.606 to -0.543 V (by 10%).", "doubts": ["Some of these results are doubtful; see the notes after them."], "the_film's_bulk": {"lattice": "stress-free", "atoms_in_its_cell": 5, "that_cell's_r²SCAN+rVV10_edges_A": [3.879, 3.879, 4.179], "angles_deg": [90.0, 90.0, 90.0], "gaps_eV": {"r²SCAN+rVV10": 2.04, "PBEsol": 1.7, "LDA": 1.64, "RPBE": 1.78, "TASK": 2.55, "HSE06": 2.94}, "the_polar_phase's_r²SCAN+rVV10_polarisation_across_the_film_uC_per_cm2": 91.8, "its_PBEsol_optical_permittivity": 6.77}, "the_electrodes": {"crystal": "cubic perovskite SrRuO₃", "face": "RuO₂-ended SrRuO₃(001)", "r²SCAN+rVV10_bulk_a_b_c_A": [3.919, 3.919, 3.919], "principal_strains_to_fit_the_film_percent": [-1.0, -1.0], "atomic_planes": 7, "atoms_in_its_first_plane": {"Ru": 1, "O": 2}}, "on_switching": {"about": "The downward state is the upward one inverted. Each electrode keeps one registry in both polarities, but its bonding can change. The effective screening length is ε₀ times the barrier's change over the displacement field's, and is negative where that bonding outweighs the imperfect screening.", "either_electrode": {"electron_barrier_with_the_polarisation_pointing_away_less_towards_it_eV": {"r²SCAN+rVV10": 0.61, "PBEsol": 0.55, "LDA": 0.55, "RPBE": 0.57, "TASK": 0.67, "the_methods_agree_in_sign": "yes", "PBEsol_on_a_finer_k-mesh": 0.55, "r²SCAN+rVV10_with_spin": 0.54}, "r²SCAN+rVV10_effective_screening_length_A": 0.095}}, "polarised_upwards": {"outcome": "It stays polar, with 33% of the bulk's polarisation across its middle.", "between_the_outermost_cation_planes_A": 15.87, "barriers_at_the_bottom_and_top_eV": {"HSE06's edges on r²SCAN+rVV10's line-up": {"for_electrons": [1.48, 0.87], "for_holes": [1.3, 1.91]}, "r²SCAN+rVV10": {"for_electrons": [0.95, 0.35], "for_holes": [0.93, 1.53]}, "PBEsol": {"for_electrons": [0.67, 0.12], "for_holes": [0.86, 1.42]}, "LDA": {"for_electrons": [0.62, 0.07], "for_holes": [0.85, 1.41]}, "RPBE": {"for_electrons": [0.74, 0.17], "for_holes": [0.88, 1.45]}, "TASK": {"for_electrons": [1.15, 0.48], "for_holes": [1.24, 1.92]}, "PBEsol_on_a_finer_k-mesh": {"for_electrons": [0.7, 0.15], "for_holes": [0.83, 1.39]}, "r²SCAN+rVV10_with_spin": {"for_electrons": [0.94, 0.39], "for_holes": [0.94, 1.49]}}, "upward_field_in_the_film_MV_per_cm": {"r²SCAN+rVV10": -3.8, "PBEsol": -3.5, "LDA": -3.5, "RPBE": -3.6, "TASK": -4.2}, "r²SCAN+rVV10_in_the_middle": {"upward_polarisation_of_its_structure_at_no_field_uC_per_cm2": 30.5, "upward_displacement_field_uC_per_cm2": 28.3, "strain_across_the_film_percent": -4.8}, "r²SCAN+rVV10_cation_planes_from_the_bottom": {"height_A": [0.0, 1.9, 3.94, 5.89, 7.91, 9.88, 11.89, 13.85, 15.87], "cations'_offset_above_their_layer's_anions_A": [0.14, 0.09, 0.13, 0.11, 0.12, 0.11, 0.12, 0.11, 0.13], "that_offset_in_the_bulk_A": [0.47, 0.34, 0.47, 0.34, 0.47, 0.34, 0.47, 0.34, 0.47], "states_at_the_Fermi_level_per_eV_and_cation": [0.033, 0.0098, 0.0016, 0.00045, 0.00012, 0.00089, 0.0026, 0.015, 0.074], "cations'_mean_Bader_charge_e": [1.45, 2.32, 1.44, 2.33, 1.44, 2.33, 1.44, 2.31, 1.45]}, "r²SCAN+rVV10_interfaces": {"bottom": {"outermost_cations_to_the_electrode's_first_plane_A": 2.18, "that_plane's_buckling_A": 0.08, "outermost_non-metals'_heights_beyond_those_cations_A": {"O": [0.14]}, "contacts_from_the_film_to_the_electrode": [{"pair": "O–Ru", "per_nm2": 6.6, "shortest_and_mean_A": [1.99, 1.99]}, {"pair": "Pb–Ru", "per_nm2": 26.6, "shortest_and_mean_A": [3.47, 3.47]}], "Bader_charge_of_the_electrode's_nearer_half_e_per_nm2": -0.52, "outermost_non-metals'_mean_Bader_charges_e": {"O": -1.15}, "search": "Of 2 structures relaxed on PET-MAD, no other was distinct and low enough to try in DFT."}, "top": {"outermost_cations_to_the_electrode's_first_plane_A": 1.9, "that_plane's_buckling_A": 0.04, "outermost_non-metals'_heights_beyond_those_cations_A": {"O": [-0.13]}, "contacts_from_the_film_to_the_electrode": [{"pair": "O–Ru", "per_nm2": 6.6, "shortest_and_mean_A": [2.05, 2.05]}, {"pair": "Pb–Ru", "per_nm2": 26.6, "shortest_and_mean_A": [3.35, 3.35]}, {"pair": "Pb–Sr", "per_nm2": 6.6, "shortest_and_mean_A": [3.96, 3.96]}], "Bader_charge_of_the_electrode's_nearer_half_e_per_nm2": -1.84, "outermost_non-metals'_mean_Bader_charges_e": {"O": -1.17}, "search": "Of 2 structures relaxed on PET-MAD, no other was distinct and low enough to try in DFT."}}, "r²SCAN+rVV10_structure": {"formula": "Pb5O24Ti4Ru4Sr3", "cell_A": [[3.879, 0.0, 0.0], [0.0, 3.879, 0.0], [0.0, 0.0, 32.0]], "atoms_x_y_z_A": "O 0.00 1.94 -6.20; O 1.94 0.00 -6.20; Ru 1.94 1.94 -6.17; O 1.94 1.94 -4.19; Sr 0.00 0.00 -4.13; O 0.00 1.94 -2.20; O 1.94 0.00 -2.20; Ru 1.94 1.94 -2.13; O 1.94 1.94 -0.14; Pb 0.00 0.00 0.00; O 1.94 0.00 1.81; O 0.00 1.94 1.81; Ti 1.94 1.94 1.90; O 1.94 1.94 3.81; Pb 0.00 0.00 3.94; O 1.94 0.00 5.79; O 0.00 1.94 5.79; Ti 1.94 1.94 5.89; O 1.94 1.94 7.79; Pb 0.00 0.00 7.91; O 1.94 0.00 9.77; O 0.00 1.94 9.77; Ti 1.94 1.94 9.88; O 1.94 1.94 11.77; Pb 0.00 0.00 11.89; O 1.94 0.00 13.75; O 0.00 1.94 13.75; Ti 1.94 1.94 13.85; O 1.94 1.94 15.74; Pb 0.00 0.00 15.87; O 0.00 1.94 17.76; O 1.94 0.00 17.76; Ru 1.94 1.94 17.79; O 1.94 1.94 19.79; Sr 0.00 0.00 19.83; O 0.00 1.94 21.79; O 1.94 0.00 21.79; Ru 1.94 1.94 21.81; O 1.94 1.94 23.80; Sr 0.00 0.00 23.83"}}, "notes_on_the_results": {"doubts": ["The film is too thin for its middle to be clear of its faces' distortions. ", "In this stack, in PBEsol, LDA and RPBE a band edge at a face is within 0.3 eV of the Fermi level or past it, which may pin those methods there."]}, "run_times": ["r²SCAN+rVV10 relaxation of the film's bulk crystal in VASP (5 atoms): 538 s on 32 vCPUs (AMD EPYC).", "r²SCAN+rVV10, PBEsol, LDA, RPBE, TASK band edges of the film's bulk crystal in VASP (5 atoms): 48 s on 32 vCPUs (AMD EPYC).", "r²SCAN+rVV10, HSE06 band edges of the film's bulk crystal in VASP (5 atoms): 689 s on 32 vCPUs (AMD EPYC).", "r²SCAN+rVV10 Berry phases and PBEsol optical permittivity of the film's bulk crystal in VASP (5 atoms): 880 s on 32 vCPUs (AMD EPYC).", "r²SCAN+rVV10 relaxation of an electrode's bulk crystal in VASP (5 atoms): 482 s on 16 vCPUs (AMD EPYC).", "search for an interface's structure with the learned potential PET-MAD, 2 runs (35 atoms): 53 to 68 s each on 8 vCPUs (AMD EPYC, Intel Xeon).", "first relaxation of a capacitor with the learned potential PET-MAD (40 atoms): 12 s on 8 vCPUs (AMD EPYC).", "r²SCAN+rVV10 relaxation of a capacitor in VASP, with steps from PET-MAD (40 atoms): 1,233 s on 32 vCPUs (AMD EPYC).", "r²SCAN+rVV10 single point of a capacitor in VASP, with Bader charges by critic2 (40 atoms): 230 s on 32 vCPUs (AMD EPYC).", "PBEsol, LDA, RPBE single points of a capacitor in VASP (40 atoms): 177 s on 32 vCPUs (AMD EPYC).", "PBEsol single point of a capacitor in VASP (40 atoms): 230 s on 32 vCPUs (AMD EPYC).", "r²SCAN+rVV10 single point of a capacitor with spin in VASP (40 atoms): 406 s on 32 vCPUs (AMD EPYC).", "TASK single point of a capacitor in VASP (40 atoms): 200 s on 32 vCPUs (AMD EPYC).", "r²SCAN+rVV10 band edges and Berry phase of a crystal that repeats the film's middle in VASP (5 atoms): 131 s on 32 vCPUs (AMD EPYC)."]}